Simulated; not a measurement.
{"formula": "C3H7O8Yb", "space_group": "P-1", "property": "Bader charges", "method": {"name": "r²SCAN+rVV10, with Bader's analysis of the density", "program": "our DFT code", "known_error": "In our tests on over 100 crystals, our DFT code's and VASP's mean charges of an element differed by 0.01 e in the median, and by about 0.3 e at most, in perchlorates, where our DFT code's match a calculation with all the electrons."}, "notes": ["Sites are numbered by element in the order of the structure's list, and are given only where an element's atoms differ by 0.05 e or more.", "A Bader charge is not an oxidation state: in a salt it's usually smaller, and in an alloy it also counts how the atoms share the space.", "Our own script averages the atoms' charges, and gives any maximum of the density on a bond between two like atoms of a non-metal or metalloid to those atoms.", "The values leave out spin–orbit coupling.", "The remaining notes are on the crystal's structure and ground state.", "r²SCAN binds trivalent Yb too weakly, by about 0.6 eV for each Yb atom beyond its usual error, and divalent YbCl₂ by 0.4, in our tests against measurement. It also puts Yb's filled 4f levels too high, which narrows the gap of a compound of divalent Yb or closes it.", "Beside the open 4f shell of trivalent Ce, Eu or Yb, the gap in r²SCAN+rVV10 usually opens at the 4f levels, and was 4 to 8 times too narrow in our tests on five oxides.", "With spin–orbit coupling a gap in r²SCAN+rVV10 is usually too narrow, so it needn't be nearer the real one than the gap without.", "r²SCAN+rVV10 can choose the wrong magnetic order, or give one to a crystal that really has none."], "caution": "The crystal's structure or ground state is in some doubt; see the notes after the results.", "structure": {"cell": {"a": 6.468, "b": 6.404, "c": 9.266, "alpha": 72.61, "beta": 87.35, "gamma": 81.76}, "sites": [["Yb", "2i", 0.2453, 0.2473, 0.25], ["H", "2i", 0.0934, 0.7002, 0.0748], ["H", "2i", 0.0975, 0.203, 0.5521], ["H", "2i", 0.236, 0.8687, 0.7892], ["H", "2i", 0.3012, 0.6179, 0.4358], ["H", "2i", 0.3043, 0.2176, 0.8398], ["H", "2i", 0.3432, 0.6755, 0.0757], ["H", "2i", 0.3438, 0.208, 0.5619], ["C", "2i", 0.2582, 0.7279, 0.7419], ["C", "2i", 0.2834, 0.7951, 0.3765], ["C", "2i", 0.2941, 0.214, 0.9589], ["O", "2i", 0.0997, 0.6415, 0.7299], ["O", "2i", 0.1043, 0.9067, 0.3584], ["O", "2i", 0.1232, 0.1901, 0.0301], ["O", "2i", 0.2197, 0.612, 0.1289], ["O", "2i", 0.2233, 0.2501, 0.4927], ["O", "2i", 0.4395, 0.6642, 0.7038], ["O", "2i", 0.4428, 0.89, 0.3282], ["O", "2i", 0.4523, 0.2367, 0.0242]], "relaxed_in": "r²SCAN+rVV10", "starting_structure": "a calculated one from the Materials Project"}, "values": {"mean_charges_e": {"Yb": 2.27, "H": 0.42, "C": 1.69, "O": -1.28}, "charges_of_unlike_sites_e": {"H1": 0.65, "H2": 0.66, "H3": 0.07, "H4": 0.13, "H5": 0.12, "H6": 0.65, "H7": 0.65, "C1": 1.73, "C2": 1.67, "C3": 1.68}, "mean_basin_volumes_Å3": {"Yb": 11.8, "H": 3.4, "C": 5.7, "O": 16.0}}, "ground_state": {"method": "r²SCAN+rVV10", "program": "our DFT code", "energy_above_hull_meV_per_atom": 82, "magnetic_order": "ferromagnetic", "kind_of_order_is_decided_in_this_method": false}, "notes_on_the_results": {"notes": ["The remaining notes are on the crystal's structure and ground state.", "The magnetic order is undecided, since the lowest states are too close to rank with confidence."]}, "run_times": {"this_property": ["Our DFT code, r²SCAN+rVV10 single point with Bader charges (38 atoms, 144 k-points, spin-polarised): 2.2 min on 16 vCPUs (AMD EPYC)."]}}